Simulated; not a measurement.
{"formula": "RbKS", "space_group": "Pnma", "property": "point defect", "of": {"defect": "interstitial H"}, "method": {"name": "HSE06 supercell at one k-point, with the atoms held where r²SCAN+rVV10 left them after a search in PBEsol, and corrected for its size", "program": "VASP 6.6.1, with our DFT code for the band gap and the permittivities, and pydefect 0.10.1 for the correction"}, "notes": ["Charges from +1 to −1 were calculated, in a supercell of 48 atoms whose images lie 12.4 Å apart. There, at one mean-value k-point, away from Γ, VASP relaxed ten defect structures with PBEsol, and then, with r²SCAN+rVV10, the best at each charge that the defect held. A relaxation stops, often at its first step in the second functional, once it is predicted to gain under 4 meV more in the first or 8 meV in the second, and that gain is counted. One that runs out of steps may have up to 50 meV left. The size correction (after Kumagai and Oba) uses a static permittivity of 7.3 to 8.0 by axis.", "Only its likeliest places were calculated, so a lower one may have been missed. Only the nearest neighbours are listed, so longer bonds may be left out.", "The remaining notes are on the crystal's structure and ground state.", "The gap in r²SCAN+rVV10 is typically 20 to 30% too narrow, by our tests."], "caution": "Some of these results are doubtful; see the notes after them.", "structure": {"cell": {"a": 8.135, "b": 4.977, "c": 9.38}, "sites": [["Rb", "4c", 0.0209, 0.25, 0.1821], ["K", "4c", 0.1502, 0.25, 0.576], ["S", "4c", 0.2635, 0.25, 0.8923]], "relaxed_in": "r²SCAN+rVV10", "starting_structure": "a calculated one from the Materials Project"}, "values": {"host_band_gap_eV": 3.41, "stable_charges": null, "transition_levels": [{"charges": "+1/-1", "above_valence_band_eV": null, "below_conduction_band_eV": null}]}, "ground_state": {"method": "r²SCAN+rVV10", "program": "our DFT code", "energy_above_hull_meV_per_atom": 0, "magnetic_order": "none"}, "notes_on_the_results": {"notes": ["VASP then ran HSE06 on three of the defect's structures and on the perfect cell, with the atoms held. Those are the states that were stable in r²SCAN or might become so, and the hybrid hasn't tested any other charge. The valence-band top is the perfect cell's highest level, moved by r²SCAN's step from its k-point to the true top, and the gap of 3.4 eV is HSE06's by our DFT code.", "As the Fermi level rises through the gap, the defect's charge seems to go from +1 to −1. (+1/−1) isn't settled: at a charge of 0, the study in r²SCAN, with self-interaction taken out, traps its electron, and the hybrid binds it less than that study does, and by under 0.6 eV if at all, on a structure from that study. Whatever that state's energy, the charges +1 and −1 cross 2.45 eV above the valence-band top and 0.96 eV below the conduction-band bottom, so the donor level is at least that deep. The charge of −1 may not be stable at all, since the state at a charge of 0 may lie lower.", "Counting from the valence-band top, the study from r²SCAN+rVV10's energies, in the same gap, has (+1/0) at 1.99 eV; (0/−1) unsettled at 2.71 eV. That study's energy at a charge of 0 isn't plain r²SCAN's, whose self-interaction tends to spread a carrier. The trapped electron's energy is taken from its orbital, as calculated in the same structure without that carrier.", "At a charge of +1, it has 1 S at 1.36 Å. At a charge of −1, it has 2 K at 2.48 to 2.75 Å and 3 Rb at 2.63 Å.", "With self-interaction taken out, the study in r²SCAN traps an electron 1.42 eV from the conduction-band bottom, at a charge of 0. Methods can differ by half an eV or more on such a carrier, even on one structure.", "These further numbers aren't settled. A state at a charge of 0 isn't counted, since a carrier is bound less than in r²SCAN with its self-interaction taken out. If it is counted, then by HSE06's own states, at +1, 0 and −1, the metastable (+1/0) lies 0.44 eV below the conduction-band bottom.", "HSE06 often makes so wide a gap too narrow, by a few tenths of an eV or, in the widest, by over 2 eV, so levels may lie further from one edge or both than is given, and one just inside the true gap may be missed.", "The remaining notes are on the crystal's structure and ground state.", "Learned potentials relaxed some other structures of this formula and put them higher, and DFT didn't calculate them, so one may still be lower."], "on_the_method": {"known_error": "This sort of defect wasn't checked systematically, but donors' levels deeper than 0.1 eV were 0.3 eV from measured ones on average, and anion vacancies' 0.5 eV."}}, "run_times": {"this_property": ["Our DFT code, r²SCAN single point, 2 runs (12 atoms): 12 s (24 k-points) and 26 s (108 k-points) on 4 vCPUs (AMD EPYC).", "Our DFT code, r²SCAN single point with band energies (12 atoms, 24 k-points, bands at 54 k-points): 8 s on 16 vCPUs (AMD EPYC).", "Our DFT code, r²SCAN single point with band energies (12 atoms, 24 k-points, bands at 4 k-points): 13 s on 4 vCPUs (AMD EPYC).", "Our DFT code, HSE06 single point (12 atoms, 45 k-points): 69 s on 16 vCPUs (AMD EPYC).", "Our DFT code, r²SCAN single point with band energies (12 atoms, 54 k-points, bands at 4 k-points): 10 s on 4 vCPUs (AMD EPYC).", "Our DFT code, r²SCAN DFPT Γ-point phonons, permittivity and Born charges with their ground state (12 atoms, 54 k-points, further k-points of its own for the field's response): 37 s on 16 vCPUs (AMD EPYC).", "pydefect, finite-size charge corrections, 18 runs: 2 to 3 s each on 4 vCPUs (AMD EPYC), summing to 42 s.", "Its runs, timed or not, include those on the perfect crystal, and the semilocal search for the defect's structures."]}}